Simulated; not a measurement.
{"formula": "Cs4Rb2Zn2O5", "space_group": "Cm", "property": "spin–orbit splittings at the band edges", "method": {"name": "r²SCAN with spin–orbit coupling", "program": "dft", "known_error": "In our tests on 11 semiconductors with no atom heavier than tellurium, r²SCAN's split-off energies were typically 5% under the measured ones (in Carrier and Wei, arXiv:cond-mat/0403409), while its gaps are usually too narrow, and its spin splittings have had only one test against measurement (Sakano et al., arXiv:1205.3005)."}, "notes": ["The bands, and so the gap, were made self-consistent with spin–orbit coupling, with no atom moved.", "Coordinates of k are in the reciprocal axes of the conventional cell.", "The remaining notes are on the crystal's structure and ground state.", "The gap of an oxide of Zn, Cd, In or tetravalent Sn in r²SCAN is often half the real one."], "values": {"r²SCAN_gap_without_the_coupling_eV": 2.17, "r²SCAN_gap_with_the_coupling_eV": 2.17, "valence_top_at": "near k = (0.67, 0, −0.04)", "conduction_bottom_at": "Γ", "valence_spin_splitting_meV": 3, "conduction_spin_splitting_meV": 0, "conduction_spin_splitting_coefficient_α_eV_Å": "under 0.05"}, "structure": {"cell": {"a": 7.35, "b": 12.147, "c": 7.111, "beta": 93.51}, "sites": [["Cs", "2a", 0, 0, 0], ["Cs", "2a", 0.2856, 0, 0.5902], ["Cs", "4b", 0.1385, 0.2878, 0.7906], ["Rb", "4b", 0.1384, 0.2697, 0.2939], ["Zn", "2a", 0.4342, 0, 0.1214], ["Zn", "2a", 0.8393, 0, 0.4788], ["O", "2a", 0.6118, 0, 0.3305], ["O", "4b", 0.3353, 0.1345, 0.033], ["O", "4b", 0.4446, 0.3641, 0.5487]], "relaxed_in": "r²SCAN", "starting_structure": "a calculated one from the Open Quantum Materials Database"}, "ground_state": {"method": "r²SCAN", "program": "dft", "energy_above_hull_meV_per_atom": 8, "magnetic_order": "none"}, "notes_on_the_results": {"notes": ["Without the coupling, neither edge is a threefold level that lies clear of the other bands, so no split-off energy is given.", "Spins at the valence edge: the band's two branches lie 3.4 meV apart. The edge is a valley away from the k-points at which time reversal makes them meet, so it has no linear coefficient.", "Spins at the conduction edge: the band's two branches lie within 1 meV of each other. Near Γ they have no splitting that is linear in k, or one with a coefficient under 0.05 eV Å. The fit gives about 0.016, which is too small to be resolved here."]}, "run_times": {"this_property": ["r²SCAN+SOC single point with band energies (13 atoms, 36 k-points, with a search for the band edges over many further k-points): 66 s on 16 vCPUs (Intel Xeon)."]}}